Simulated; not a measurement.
{"formula": "Sc3Sn2", "space_group": "P4/mbm", "property": "plasma frequency and Fermi velocity", "method": {"name": "r²SCAN", "program": "The DFT code and BoltzTraP2 26.3.1", "known_error": "In our tests on 28 metals, its plasma frequencies missed the measured ones by 13% in the median and were mostly too high, most of all in the magnets Fe and FeSn, at 1.7 and 2.6 times the measured."}, "notes": ["BoltzTraP2 interpolated the bands from 567 irreducible k-points. The sums over the Fermi surface are at 300 K, without spin–orbit coupling. The plasma frequency is Drude's, unscreened. All electrons are taken to have one mean free path λ, which isn't calculated. Correlations that make electrons heavier are left out."], "structure": {"cell": {"a": 7.583, "c": 4.146}, "sites": [["Sc", "2a", 0, 0, 0], ["Sc", "4h", 0.1675, 0.6675, 0.5], ["Sn", "4g", 0.3632, 0.8632, 0]], "relaxed_in": "r²SCAN", "starting_structure": "a calculated one from the Alexandria database"}, "values": {"plasma_frequency_eV": 2.81, "rms_fermi_velocity_1e5_m_per_s": 2.74, "resistivity_times_mean_free_path_1e-16_ohm_m2": 18.2, "lowest_plasma_frequency_eV": 1.87, "highest_plasma_frequency_eV": 3.18, "resistivity_times_mean_free_path_along_best_axis_1e-16_ohm_m2": 14.6, "resistivity_times_mean_free_path_along_worst_axis_1e-16_ohm_m2": 35.0}, "ground_state": {"method": "r²SCAN", "program": "dft", "energy_above_hull_meV_per_atom": 111, "magnetic_order": "none"}, "notes_on_the_results": {"notes": ["The plasma frequency is 3.18 eV in the ab plane and 1.87 along c, with a root mean square of 2.81. On their own k-mesh, these sums have 0.96 states per eV and atom at the Fermi level.", "The resistivity times λ is 14.6 × 10⁻¹⁶ Ω m² in the ab plane and 35.0 along c, with a harmonic mean of 18.2."]}, "run_times": {"this_property": ["r²SCAN single point with band energies (10 atoms, 180 k-points, bands at 42 k-points): 12 s on 4 vCPUs (Intel Xeon).", "r²SCAN single point with band energies, 6 runs (10 atoms, 180 k-points): from 8 s (bands at 96 k-points) to 43 s (bands at 320 k-points) on 16 vCPUs, summing to 2.1 min.", "BoltzTraP2, band interpolation and Boltzmann transport, 4 runs (10 atoms, 9 bands): from 4 s (42 irreducible k-points) to 8 s (567 irreducible k-points) on 4 vCPUs (AMD EPYC), summing to 21 s.", "Together these used 36 vCPU-minutes."]}}